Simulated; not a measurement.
{"formula": "Ba2CeUSe6", "space_group": "P2_1/c", "property": "electric field gradients and quadrupole couplings", "method": {"name": "r²SCAN+rVV10", "program": "dft", "known_error": "In our tests on 74 crystals, none a known magnet or with a U, 83 quadrupole couplings lay typically 10% from the measured ones, but small ones can be far off, and in four salts with nearly degenerate d orbitals Fe's Mössbauer splittings were mostly 1.6 to 3 times too large."}, "notes": ["The gradients are for atoms at rest. Vzz is the tensor's principal value of largest size. A coupling is the size of eQVzz/h, for the isotope's tabulated quadrupole moment Q (Stone, IAEA, INDC(NDS)-0833, 2021). A site's number counts its element's sites in the structure's order.", "Spin–orbit coupling is left out, which can move the gradients at and beside Ce and U. In our tests it moved some heavy elements' by next to nothing, and Bi's in Bi₂Se₃ by over half.", "The gradients are those of the magnetic state, whose order, uneven filling of the orbitals or slight distortion can give a site a gradient or an asymmetry that the structure's symmetry forbids. Where it makes a site's atoms differ, the largest is given. An NQR line leaves out the hyperfine field of that order, which would split it.", "The remaining notes are on the crystal's structure and ground state.", "r²SCAN leaves the 4f electron of trivalent Ce at the Fermi level, which can make an insulator a metal. A partly filled 4f shell has several states in r²SCAN, and a calculation can end in one that is up to 0.1 eV per atom above the lowest.", "A partly filled 5f shell has several states in r²SCAN, and a calculation can end in one that is up to 0.1 eV per atom above the lowest, with another gap and another ranking of the magnetic orders.", "The ground state's moments on uranium are the spins alone, without the orbital moments that spin–orbit coupling brings. The real moments on uranium, and their order, may be quite different, or they may vanish.", "r²SCAN puts the filled 5f levels of uranium too high and the empty ones too low, which can close a gap, and then makes its magnetic order unreliable.", "r²SCAN+rVV10 can give a metal moments that are too large, or that the real one lacks, and can choose the wrong order."], "caution": "Some of these results are doubtful; see the notes after them.", "structure": {"cell": {"a": 7.419, "b": 7.926, "c": 13.114, "beta": 124.32}, "sites": [["Ba", "4e", 0.2751, 0.0783, 0.7502], ["Ce", "2a", 0, 0, 0], ["U", "2d", 0.5, 0, 0.5], ["Se", "4e", 0.1585, 0.0238, 0.2582], ["Se", "4e", 0.2483, 0.687, 0.0501], ["Se", "4e", 0.3709, 0.2041, 0.0524]], "relaxed_in": "r²SCAN+rVV10", "starting_structure": "a calculated one from the Alexandria database"}, "values": {"sites": {"Ba": {"Vzz_1e21_V_per_m2": -4.46, "asymmetry": 0.17, "Vzz_axis": "towards a neighbouring Se", "isotope": "137Ba", "quadrupole_coupling_size_MHz": 25.5, "highest_NQR_line_MHz": 12.8}, "Ce": {"Vzz_1e21_V_per_m2": null}, "U": {"Vzz_1e21_V_per_m2": null}, "Se1": {"Vzz_1e21_V_per_m2": 1.39, "asymmetry": 0.98}, "Se2": {"Vzz_1e21_V_per_m2": 2.93, "asymmetry": 0.69}, "Se3": {"Vzz_1e21_V_per_m2": -4.0, "asymmetry": 0.53}}}, "ground_state": {"method": "r²SCAN+rVV10", "program": "dft", "energy_above_hull_meV_per_atom": 5, "magnetic_order": "ferrimagnetic", "kind_of_order_is_decided_in_this_method": false}, "notes_on_the_results": {"notes": ["In 10²¹ V/m², Vzz comes out as +2.22 (asymmetry 0.84) at Ce and +5.35 (asymmetry 0.41) at U. That isn't given as a value, since the f shell may be partly filled, and this calculation can't be relied on for which of its orbitals are filled.", "At Se1, Se2 and Se3, a coarser mesh of k-points may change the gradient by up to a quarter, or by 0.04 × 10²¹ V/m² where it is small.", "Where the asymmetry is near 1, Vzz's sign and axis say little.", "The remaining notes are on the crystal's structure and ground state.", "The magnetic order is undecided, since the lowest states are too close to rank with confidence."]}, "run_times": {"this_property": ["r²SCAN+rVV10 single point with electric field gradients (20 atoms, 288 k-points, spin-polarised): 29 min on 32 vCPUs (Intel Xeon).", "r²SCAN+rVV10 single point with electric field gradients (20 atoms, 150 k-points, spin-polarised): 13 min on 16 vCPUs (Intel Xeon).", "Together these used 19 vCPU-hours."]}}